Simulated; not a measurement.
{"formula": "Zr3SiO8", "space_group": "I-42m", "property": "band gap", "method": {"name": "HSE06, without phonons or spin–orbit coupling, but for the values that name the coupling", "program": "dft"}, "notes": ["HSE06's band edges were sought on its k-mesh, at points where the ground state's bands lie at or near their edges, and where its own levels pointed to a narrower gap. So a place that symmetry doesn't fix is usually taken from those bands, and is only rough.", "Coordinates of k are in the reciprocal axes of the conventional cell."], "structure": {"cell": {"a": 4.966, "c": 10.455}, "sites": [["Zr", "2a", 0, 0, 0], ["Zr", "4d", 0, 0.5, 0.25], ["Si", "2b", 0, 0, 0.5], ["O", "8i", 0.1893, 0.1893, 0.1613], ["O", "8i", 0.201, 0.201, 0.4161]], "relaxed_in": "r²SCAN", "starting_structure": "a calculated one from the Open Quantum Materials Database"}, "values": {"band_gap_eV": 5.66, "gap_type": "indirect", "valence_top_at": "zone-boundary point k = (0, 0, 1)", "conduction_bottom_at": "zone-boundary point k = (0.5, 0.5, 0)", "least_direct_gap_eV": 5.86, "least_direct_gap_at": "near k = (0.56, 0, 0)", "band_gap_with_spin_orbit_eV": 5.66}, "ground_state": {"method": "r²SCAN", "program": "dft", "energy_above_hull_meV_per_atom": 47, "band_gap_eV": 4.53, "magnetic_order": "none"}, "notes_on_the_results": {"notes": ["Spin–orbit coupling doesn't change the gap in r²SCAN on this structure, and so is taken not to change HSE06's."], "on_the_method": {"known_error": "In our tests on crystals other than halides to which it gave 4 to 6 eV, HSE06 missed 14 measured band gaps by 0.4 eV on average, nearly always too narrow, and 28 edges of absorption by as much, either way."}}, "run_times": {"this_property": ["HSE06 single point with band energies (12 atoms, 75 k-points, bands at 6 k-points): 19 s on 16 vCPUs (AMD EPYC).", "r²SCAN+SOC single point with band energies (12 atoms, 75 k-points, with a search for the band edges over many further k-points): 15 s on 16 vCPUs (AMD EPYC).", "Together these used 9.1 vCPU-minutes.", "Of these, the runs added for a study of the band edges with spin–orbit coupling (methods run: r²SCAN+SOC) used 4.0 vCPU-minutes.", "A calculation may also rest on runs that weren't added for it."]}}